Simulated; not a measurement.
{"formula": "SrCaLa2Co", "space_group": "P4/mmm", "property": "Bader charges", "method": {"name": "r²SCAN, with Bader's analysis of the density", "program": "our DFT code", "known_error": "In our tests on over 100 crystals, our DFT code's and VASP's mean charges of an element differed by 0.01 e in the median, and by about 0.3 e at most, in perchlorates, where our DFT code's match a calculation with all the electrons."}, "notes": ["A Bader charge is not an oxidation state: in a salt it's usually smaller, and in an alloy it also counts how the atoms share the space.", "Our own script averages the atoms' charges, and gives any maximum of the density on a bond between two like atoms of a non-metal or metalloid to those atoms.", "Electrons between the atoms, as in an electride, count as an atom's unless the density has a maximum there.", "The remaining notes are on the crystal's structure and ground state.", "r²SCAN puts the magnetic metals Cr, Fe and Co too low in energy beside many of their compounds, so one that has been made can seem unstable, most of all where that element is among its competing phases."], "structure": {"cell": {"a": 5.436, "c": 6.02}, "sites": [["Sr", "1a", 0, 0, 0], ["Ca", "1c", 0.5, 0.5, 0], ["La", "2e", 0, 0.5, 0.5], ["Co", "1d", 0.5, 0.5, 0.5]], "relaxed_in": "r²SCAN", "starting_structure": "a calculated one from the Alexandria database"}, "values": {"mean_charges_e": {"Sr": 0.73, "Ca": 1.15, "La": 0.24, "Co": -2.13}, "mean_basin_volumes_Å3": {"Sr": 33.1, "Ca": 19.8, "La": 41.9, "Co": 37.0}, "electrons_outside_the_atoms_per_formula_unit": 0.23}, "ground_state": {"method": "r²SCAN", "program": "our DFT code", "energy_above_hull_meV_per_atom": 93, "magnetic_order": "none"}, "notes_on_the_results": {"notes": ["The density has maxima away from the nuclei, whose 0.23 electrons per formula unit belong to no atom.", "The basins leave out 2% of the cell, where the density is under 0.001 electrons per bohr³ or belongs to no atom."]}, "run_times": {"this_property": ["Our DFT code, r²SCAN single point with Bader charges (5 atoms, 490 k-points): 23 s on 4 vCPUs (AMD EPYC)."]}}